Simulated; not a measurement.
{"formula": "Ca3Fe2Cu2As4", "space_group": "P2/c", "property": "orbital make-up of the electronic states", "method": {"name": "r²SCAN, with Löwdin's projections of the states", "program": "our DFT code", "known_error": "In our tests on 61 crystals, our DFT code and VASP agreed within 0.05 eV on a centre and 1 point on a share nine times in ten, but another choice of orbitals often changes a share by 10 to 60% of itself, and typically moves a centre by 0.1 eV, or by 0.3 for an early metal's d and 0.7 for a metal's p."}, "notes": ["Our DFT code projects the states on free atoms' orbitals, made orthogonal by Löwdin's method, and our own script averages over energy, so counts and shares are approximate.", "A shell's centre is the mean energy of the middle 80% of its filled states, over all its element's atoms, and its marks are the means around their 10% and 90% points. Its count includes its share of the bonds, so a formally empty shell has one too.", "Energies are from the Fermi level, and states are counted down to −12 eV, or −17 for As 4s and As 4p. A shell may have gaps between its marks, so its centre is a mean and needn't be a level. Weight in a distant band can pull a mark far out, and the centre too.", "Densities of states are of both spins, and are converged to about 5%, except beside narrow peaks and in dips. Those at the Fermi level are averaged over about 0.1 eV, so beside a steep edge they take in its tail.", "The rest of the states lies in shells that aren't named, such as most elements' outer s, or in no orbital, as between the atoms. Most metals' empty p shells aren't projected on, so their neighbours' counts and shares take in part of that weight.", "The empty d shell of Ca is projected on for the shares, and not for the counts.", "The d shell of Ca is wide enough to take in part of the neighbours' states, so its weight at the Fermi level can be too high.", "The remaining notes are on the crystal's structure and ground state.", "r²SCAN puts the magnetic metals Cr, Fe and Co too low in energy beside many of their compounds, so one that has been made can seem unstable, most of all where that element is among its competing phases.", "r²SCAN can give a metal moments that are too large, or that the real one lacks, and can choose the wrong order."], "values": {"filled_shells": {"Fe 3d": {"electrons_per_atom": 6.6, "centre_eV": -3.22, "lower_mark_eV": -4.9, "upper_mark_eV": -0.8}, "Cu 3d": {"electrons_per_atom": 9.8, "centre_eV": -3.29, "lower_mark_eV": -4.3, "upper_mark_eV": -2.1}, "As 4s": {"electrons_per_atom": 1.7, "centre_eV": -11.36, "lower_mark_eV": -11.9, "upper_mark_eV": -8.2}, "As 4p": {"electrons_per_atom": 4.6, "centre_eV": -3.18, "lower_mark_eV": -5.2, "upper_mark_eV": -1.1}}, "states_at_the_fermi_level_per_eV_per_atom": 0.22, "mean_states_per_eV_per_atom_in_ranges_from_the_fermi_level": {"−1.5 to 0 eV": 0.45, "−0.3 to 0 eV": 0.17, "0 to 0.3 eV": 0.18, "0 to 1.5 eV": 0.47}, "shares_at_the_fermi_level_percent": {"Fe 3d": 51, "As 4p": 19, "Ca 3d": 13, "Cu 3d": 6, "As 4s": 1, "the rest": 9}, "states_at_the_fermi_level_per_eV_per_atom_of_its_element": {"Ca 3d": 0.11, "Fe 3d": 0.62, "Cu 3d": 0.077, "As 4s": 0.004, "As 4p": 0.12}}, "structure": {"cell": {"a": 15.048, "b": 4.094, "c": 7.075, "beta": 90.72}, "sites": [["Ca", "2e", 0, 0.2502, 0.25], ["Ca", "4g", 0.2701, 0.2403, 0.2571], ["Fe", "4g", 0.4497, 0.2286, 0.593], ["Cu", "4g", 0.1363, 0.2512, 0.9204], ["As", "4g", 0.1333, 0.2496, 0.5868], ["As", "4g", 0.3899, 0.2713, 0.9281]], "relaxed_in": "r²SCAN", "starting_structure": "a calculated one from the Alexandria database"}, "ground_state": {"method": "r²SCAN", "program": "our DFT code", "energy_above_hull_meV_per_atom": 8, "magnetic_order": "antiferromagnetic"}, "notes_on_the_results": {"notes": ["Within 1.5 eV of the Fermi level the density of states, per eV and atom and averaged over about 0.1 eV, is highest (0.85) at −1.40 eV. Within 1.5 eV of the Fermi level it is lowest (0.14) at +0.25 eV.", "The remaining notes are on the crystal's structure and ground state.", "The crystal's relaxation began in space group P-3m1 with 11 atoms in the primitive cell, and didn't keep that symmetry."]}, "run_times": {"this_property": ["Our DFT code, r²SCAN single point with density of states, 2 runs (44 atoms, 5×5×5 k-mesh, 810-point k-mesh for the density of states, spin-polarised): 29 to 42 min each on 16 vCPUs.", "Of these, the runs added for the analysis of the shells (methods run: r²SCAN) used 7.8 vCPU-hours.", "Of these, the runs added for the analysis of the Fermi level (methods run: r²SCAN) used 11 vCPU-hours.", "A calculation may also rest on runs that weren't added for it."]}}